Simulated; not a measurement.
{"formula": "Pd2SnS3", "space_group": "P-3m1", "property": "magnetic ground state among collinear orders", "method": {"name": "r²SCAN", "program": "dft", "known_error": "On metals with no moment on V to Ni or in an f shell in our tests, it told rightly whether a magnet has a net moment or is an antiferromagnet in 4 of 7, gave moments to 7 of 18 that have no magnetic order, and made weak magnets' moments several times too large. Its competing phases and elements may have used any of our builds. Put on one zero, their energies agreed within 0.13 meV per atom in nine of ten, but about one magnetic run in fifty ended in another state."}, "notes": ["The moments are spins alone, and a site's is that within a sphere whose radius is about 0.4 of its atom's shortest bond.", "A label such as Pd1 counts that element's sites, in the structure's order.", "The values with spin–orbit coupling rest on a further run, with no atom moved and the spins started along c. All the others leave it out.", "r²SCAN can give a metal moments that are too large, or that the real one lacks, and can choose the wrong order."], "caution": "Some of these results are doubtful; see the notes after them.", "values": {"magnetic_order": "ferromagnetic", "kind_of_order_is_decided_in_this_method": true, "net_moment_μB_per_formula_unit": 0.59, "magnetisation_T": 0.059, "site_moments_μB": {"Pd1": 0.52, "Pd2": 0.04, "Sn": 0.03, "S": 0.05}, "spin_polarisation_at_fermi_level_percent": -13, "with_spin_orbit": {"sizes_of_spin_moments_μB": {"Pd": {"from": 0.06, "to": 0.53}}, "net_spin_moment_μB_per_formula_unit": 0.66}, "without_it_on_the_same_k_points": {"sizes_of_spin_moments_μB": {"Pd": {"from": 0.06, "to": 0.54}}, "net_spin_moment_μB_per_formula_unit": 0.68}, "list_of_orders": [{"order": "parallel spins", "energy_meV_per_magnetic_atom": 0}, {"order": "spins opposed in all of the Pd1–Pd1 pairs at 5.00 Å and none at 7.33 Å", "energy_meV_per_magnetic_atom": 4.5}, {"order": "spins opposed in all of the Pd1–Pd1 pairs at 5.00 Å and 2/3 at 7.33 Å", "energy_meV_per_magnetic_atom": 8.5}, {"order": "spins opposed in none of the Pd1–Pd1 pairs at 5.00 Å and 2/3 at 7.33 Å", "energy_meV_per_magnetic_atom": 12.8}]}, "structure": {"cell": {"a": 7.326, "c": 5.004}, "sites": [["Pd", "1a", 0, 0, 0], ["Pd", "3e", 0.5, 0, 0], ["Sn", "2d", "1/3", "2/3", 0.3989], ["S", "6i", 0.1765, 0.8235, 0.7608]], "relaxed_in": "r²SCAN", "starting_structure": "a calculated one from the Alexandria database"}, "ground_state": {"method": "r²SCAN", "program": "dft", "energy_above_hull_meV_per_atom": 115}, "notes_on_the_results": {"notes": ["By their coarse meshes of k-points, the list's energies can be several meV off.", "The polarisation is averaged over about 0.1 eV, and is negative since it favours the minority spin.", "This is the lowest state found from eight collinear starts. The list's distances and energies, per magnetic atom, are from rougher runs with fewer k-points, on the structure relaxed from parallel spins. With the full k-points, and relaxed only where that promised a gain, the best other state lies 5.0 meV per magnetic atom higher. The list leaves out further states, from +14.1 up. The atoms that count as magnetic here are 1/4 of the Pd."]}}